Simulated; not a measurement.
{"material": "amorphous SiO₂/largely crystalline HfO₂ with an oxide layer of Ge", "family": "dipole layers between amorphous silica and largely crystalline hafnia", "design": {"dopant": "Ge", "codopant": null, "share": 50}, "added_cations_1e14_per_cm2": {"Ge": 7.26}, "method": "Learned potentials made this structure. NEP89 quenched the two films, and PET-MAD relaxed them, and then, with every mass set to 25 u, melted the middle of the stack at 5000 K, held it at 3200 K for 4.5 ps, cooled it to 1400 K in 9 ps and then to 100 K, and relaxed it. r²SCAN at 500 eV (PAW, Γ point, dipole correction) then relaxed it for up to 12 steps, towards 0.12 eV/Å. Atoms tagged 0 stayed where the potentials put them, and those tagged 2 moved as one body. The undoped stacks' and crystalline oxides' values were calculated beforehand in the DFT code, with the same PAW files. A threshold shift is the vacuum step of a blank, which is the same stack with a layer of HfO₂, less this stack's.", "check_against_measurements": "This method missed its check: for six elements, differences between mean shifts were 0.32 V off, where 0.25 was allowed and predicting no change gives 0.44. That supports a large change's direction, and not its size. The other quantities are unchecked. No measured shift was compared for Ge.", "limits": "There is no silicon channel, gate metal or fixed charge, and the layer was put at the interface by hand. The potentials have no explicit long-range electrostatics. PET-MAD's energies favour large dipoles more than r²SCAN's do, so it probably exaggerates differences between layers. The slab's free faces can set its gap. The melt's height is fixed by an assumed volume for each oxide, which the added thickness mostly repeats.", "note": "This is one small glass. Its step scatters from glass to glass by 0.6 to 1.2 V, depending on the layer, so only the mean of many is a prediction. A state's shares are as the DFT code divides it among the atoms, and another division would give other shares.", "zero_of_the_shifts": "The blank only adds HfO₂ to HfO₂, which should shift nothing, yet its vacuum step lies 0.26 ± 0.05 V from that of the stack with no layer, for an unknown cause. So the zero of these shifts is unsure by about that much, and those from the blank were mostly more negative than the measured ones.", "threshold_shift_of_all_cells_V": {"mean": 0.011, "standard_error": 0.078, "cells": 122, "mean_from_the_stack_with_no_layer": 0.277}, "r2SCAN": {"vacuum_step_hafnia_less_silica_eV": -2.385, "slab_gap_eV": 3.47, "highest_filled_state_shares": {"Si": 0.05, "O": 0.94, "Hf": 0.0, "Ge": 0.0}, "lowest_empty_state_shares": {"Si": 0.01, "O": 0.45, "Hf": 0.47, "Ge": 0.07}, "threshold_shift_V": 0.906, "largest_force_left_eV_per_angstrom": 0.111, "dopants": {"Ge": {"effective_coordination_number": 3.91, "oxygen_bond_angstrom": 1.746, "share_of_its_oxygens_on_Si": 0.36, "share_of_its_oxygens_on_Hf": 0.61}}, "Si_O_Si_bridges": 43, "oxygens_on_one_Si": 11, "O_O_bonds": 0}, "structure_from_the_learned_potentials": {"cell_angstrom": [10.5, 10.5, 29.0], "elements": "Si O Si O O O O O O Si O O Si O O O Si O O O Si O O O Si O O O O O Si O Si Si Si Si Si Si O O O O O Si Si O O O Si O O Si O Si Si O O Si O Si O O O O Si O O O O O Si O O Hf O O O O O O O O Hf Hf O Hf O O Hf O O O O O O O O O Hf Hf Hf Hf Hf Hf Hf O Hf O O O O O Hf Hf Hf Hf O O O Hf O O O Hf O O O Hf O O O O O Hf Hf O O O O Hf O Hf O O O O O Ge O Ge O Ge O O O O Ge O O O Ge O O Ge Ge Ge O O", "tags": "001010011000010001111111000001010000111000110110110101100110010001101110211221221112112121212112221212111221111211212211222211222212122112121221111111111111111111111111", "positions_angstrom": [[4.132, 8.754, 5.982], [2.688, 8.373, 5.28], [9.377, 7.887, 13.561], [7.721, 10.191, 6.343], [8.249, 8.513, 12.648], [3.812, 10.216, 6.59], [1.936, 1.716, 6.1], [4.209, 2.501, 10.324], [3.752, 3.588, 14.061], [5.612, 3.394, 6.694], [0.353, 2.418, 8.19], [10.269, 0.332, 6.696], [8.254, 7.881, 8.517], [9.361, 2.766, 10.389], [8.756, 3.938, 7.952], [3.432, 5.638, 8.4], [9.342, 2.672, 8.783], [4.487, 10.334, 10.082], [1.851, 5.355, 12.602], [6.637, 1.828, 10.518], [4.341, 8.829, 10.745], [6.126, 4.385, 10.71], [7.144, 9.742, 10.945], [1.452, 6.498, 10.209], [0.407, 1.832, 6.652], [3.043, 1.366, 8.37], [9.001, 9.326, 8.5], [4.945, 4.82, 6.27], [0.233, 7.231, 5.601], [0.014, 7.169, 12.639], [9.237, 6.753, 6.04], [3.4, 8.012, 9.753], [8.638, 3.799, 6.325], [2.546, 6.866, 9.025], [3.883, 5.871, 6.845], [1.753, 7.31, 6.127], [0.788, 6.095, 11.65], [6.867, 0.641, 11.626], [2.13, 0.805, 10.668], [9.83, 2.774, 5.824], [2.514, 5.866, 5.95], [5.71, 3.415, 8.298], [10.191, 4.981, 11.272], [0.323, 10.493, 14.331], [7.04, 8.724, 6.124], [6.428, 4.143, 13.371], [9.26, 3.406, 13.109], [8.46, 1.379, 8.306], [5.705, 3.048, 9.927], [0.991, 2.723, 12.007], [4.424, 7.41, 6.87], [7.241, 8.008, 11.357], [5.634, 8.903, 5.32], [6.13, 5.197, 12.14], [10.065, 3.445, 11.684], [9.16, 6.843, 7.663], [8.917, 5.226, 5.612], [3.503, 1.11, 9.867], [8.076, 7.459, 10.035], [3.354, 1.25, 6.801], [6.888, 8.104, 7.645], [8.652, 7.192, 14.908], [7.098, 3.296, 6.028], [4.581, 2.198, 6.29], [8.854, 0.055, 7.456], [5.659, 0.657, 12.814], [0.641, 0.24, 12.793], [1.863, 7.658, 7.747], [7.142, 6.433, 12.125], [4.575, 5.712, 12.325], [1.704, 1.292, 12.127], [8.114, 7.74, 5.377], [9.191, 1.595, 23.666], [6.718, 0.667, 16.7], [7.955, 5.261, 20.035], [6.382, 1.592, 23.716], [9.192, 5.097, 23.663], [7.837, 8.64, 20.093], [1.452, 3.344, 21.904], [3.947, 8.593, 23.667], [2.797, 8.738, 20.064], [0.347, 9.748, 17.568], [3.538, 6.82, 19.354], [10.486, 10.342, 23.292], [7.036, 9.491, 15.744], [2.723, 3.118, 19.164], [3.942, 1.6, 23.662], [4.548, 2.971, 18.635], [7.819, 1.594, 22.193], [6.055, 0.157, 18.528], [3.983, 6.843, 21.707], [3.173, 6.074, 14.888], [9.198, 8.595, 23.666], [3.928, 6.952, 17.43], [10.222, 9.009, 14.506], [3.939, 5.097, 23.667], [6.381, 5.093, 23.717], [3.977, 3.35, 21.707], [0.38, 7.669, 16.908], [5.236, 6.844, 23.293], [4.55, 10.001, 19.571], [2.57, 5.095, 22.191], [8.818, 10.402, 19.542], [8.767, 3.455, 19.421], [7.032, 7.003, 19.182], [6.702, 3.344, 21.903], [10.489, 6.844, 23.288], [3.258, 9.99, 17.858], [5.414, 5.609, 19.164], [7.976, 1.657, 20.114], [8.576, 0.672, 17.608], [9.228, 3.343, 21.709], [0.013, 1.253, 17.079], [5.479, 3.23, 14.889], [7.819, 5.094, 22.192], [1.469, 10.295, 19.266], [9.231, 10.342, 21.709], [1.132, 5.094, 23.714], [5.685, 7.102, 14.922], [10.334, 6.989, 19.87], [1.132, 1.593, 23.72], [6.388, 8.595, 23.718], [6.705, 10.343, 21.901], [5.231, 3.344, 23.29], [5.254, 8.142, 19.57], [9.8, 1.168, 14.913], [6.707, 6.845, 21.906], [5.239, 10.342, 23.291], [1.455, 10.344, 21.904], [3.982, 10.341, 21.71], [10.441, 4.846, 19.316], [9.232, 6.845, 21.706], [2.014, 8.263, 15.989], [2.574, 8.595, 22.193], [2.568, 1.594, 22.193], [2.818, 1.223, 20.083], [2.751, 5.064, 20.058], [1.458, 6.846, 21.899], [6.908, 7.084, 17.255], [10.482, 3.343, 23.293], [1.418, 7.076, 18.56], [7.823, 8.594, 22.194], [1.138, 8.592, 23.716], [0.049, 8.989, 20.027], [1.741, 1.657, 17.887], [0.129, 5.772, 16.383], [1.48, 0.357, 15.465], [8.533, 2.043, 13.878], [8.164, 0.99, 12.576], [0.478, 4.612, 17.596], [2.135, 4.184, 17.572], [4.14, 10.424, 13.278], [3.673, 9.103, 12.24], [5.288, 4.68, 16.412], [10.419, 1.128, 19.426], [4.11, 9.894, 14.97], [4.497, 6.325, 15.953], [7.233, 3.503, 18.112], [9.861, 3.185, 17.53], [9.248, 7.294, 18.316], [7.141, 7.754, 15.654], [2.981, 1.229, 13.118], [5.625, 7.932, 10.967], [3.349, 5.151, 13.398], [2.815, 9.778, 16.139], [5.659, 4.191, 18.163], [7.392, 2.2, 15.164], [5.145, 1.714, 16.115]]}, "structure_after_r2SCAN": {"cell_angstrom": [10.5, 10.5, 29.0], "elements": "Si O Si O O O O O O Si O O Si O O O Si O O O Si O O O Si O O O O O Si O Si Si Si Si Si Si O O O O O Si Si O O O Si O O Si O Si Si O O Si O Si O O O O Si O O O O O Si O O Hf O O O O O O O O Hf Hf O Hf O O Hf O O O O O O O O O Hf Hf Hf Hf Hf Hf Hf O Hf O O O O O Hf Hf Hf Hf O O O Hf O O O Hf O O O Hf O O O O O Hf Hf O O O O Hf O Hf O O O O O Ge O Ge O Ge O O O O Ge O O O Ge O O Ge Ge Ge O O", "tags": "001010011000010001111111000001010000111000110110110101100110010001101110211221221112112121212112221212111221111211212211222211222212122112121221111111111111111111111111", "positions_angstrom": [[4.132, 8.754, 5.982], [2.688, 8.373, 5.28], [9.38, 7.942, 13.46], [7.721, 10.191, 6.343], [8.201, 8.579, 12.632], [3.812, 10.216, 6.59], [1.936, 1.716, 6.1], [4.238, 2.525, 10.336], [3.692, 3.656, 13.931], [5.612, 3.394, 6.694], [0.353, 2.418, 8.19], [10.269, 0.332, 6.696], [8.254, 7.881, 8.517], [9.367, 2.758, 10.385], [8.756, 3.938, 7.952], [3.432, 5.638, 8.4], [9.342, 2.672, 8.783], [4.507, 10.359, 10.065], [1.805, 5.404, 12.514], [6.667, 1.844, 10.438], [4.325, 8.856, 10.711], [6.197, 4.409, 10.634], [7.205, 9.758, 10.828], [1.414, 6.548, 10.157], [0.407, 1.832, 6.652], [3.043, 1.366, 8.37], [9.001, 9.326, 8.5], [4.945, 4.82, 6.27], [0.233, 7.231, 5.601], [-0.005, 7.246, 12.529], [9.237, 6.753, 6.04], [3.422, 8.001, 9.734], [8.638, 3.799, 6.325], [2.546, 6.866, 9.025], [3.883, 5.871, 6.845], [1.753, 7.31, 6.127], [0.747, 6.144, 11.568], [6.91, 0.646, 11.512], [2.146, 0.849, 10.608], [9.83, 2.774, 5.824], [2.514, 5.866, 5.95], [5.71, 3.415, 8.298], [10.171, 5.014, 11.198], [0.333, 10.553, 14.183], [7.04, 8.724, 6.124], [6.41, 4.174, 13.265], [9.263, 3.484, 13.049], [8.46, 1.379, 8.306], [5.726, 3.067, 9.897], [1.001, 2.769, 11.985], [4.424, 7.41, 6.87], [7.243, 8.043, 11.316], [5.634, 8.903, 5.32], [6.137, 5.234, 12.041], [10.079, 3.487, 11.632], [9.16, 6.843, 7.663], [8.917, 5.226, 5.612], [3.536, 1.143, 9.847], [8.084, 7.447, 10.032], [3.354, 1.25, 6.801], [6.888, 8.104, 7.645], [8.717, 7.229, 14.816], [7.098, 3.296, 6.028], [4.581, 2.198, 6.29], [8.854, 0.055, 7.456], [5.706, 0.663, 12.702], [0.67, 0.243, 12.651], [1.863, 7.658, 7.747], [7.143, 6.47, 12.099], [4.56, 5.714, 12.14], [1.727, 1.34, 12.054], [8.114, 7.74, 5.377], [9.226, 1.775, 23.365], [6.736, 0.734, 16.45], [8.0, 5.445, 19.748], [6.418, 1.773, 23.415], [9.227, 5.277, 23.362], [7.865, 8.8, 19.8], [1.488, 3.524, 21.603], [3.983, 8.774, 23.366], [2.812, 8.911, 19.792], [0.356, 9.91, 17.328], [3.52, 6.998, 19.058], [10.522, 10.522, 22.992], [7.115, 9.538, 15.547], [2.754, 3.283, 18.87], [3.978, 1.78, 23.361], [4.593, 3.122, 18.398], [7.855, 1.775, 21.892], [6.144, 0.254, 18.308], [4.019, 7.023, 21.406], [3.186, 6.203, 14.67], [9.233, 8.776, 23.366], [3.977, 7.158, 17.162], [10.23, 9.067, 14.42], [3.975, 5.278, 23.366], [6.416, 5.273, 23.416], [4.012, 3.531, 21.406], [0.337, 7.848, 16.559], [5.272, 7.024, 22.992], [4.577, 10.177, 19.296], [2.606, 5.275, 21.89], [8.837, 10.566, 19.24], [8.801, 3.624, 19.11], [7.012, 7.166, 18.939], [6.738, 3.524, 21.602], [10.524, 7.024, 22.987], [3.281, 10.154, 17.63], [5.409, 5.762, 18.938], [8.007, 1.839, 19.821], [8.595, 0.84, 17.331], [9.264, 3.523, 21.408], [0.053, 1.423, 16.829], [5.413, 3.275, 14.739], [7.854, 5.275, 21.892], [1.486, 10.452, 19.01], [9.266, 10.523, 21.408], [1.168, 5.275, 23.413], [5.724, 7.189, 14.66], [10.339, 7.166, 19.539], [1.167, 1.773, 23.419], [6.424, 8.776, 23.417], [6.741, 10.523, 21.6], [5.267, 3.525, 22.99], [5.255, 8.313, 19.293], [9.81, 1.236, 14.727], [6.742, 7.026, 21.605], [5.274, 10.523, 22.99], [1.491, 10.525, 21.604], [4.017, 10.521, 21.409], [10.472, 5.022, 18.991], [9.267, 7.026, 21.406], [2.041, 8.394, 15.742], [2.61, 8.776, 21.892], [2.604, 1.775, 21.892], [2.845, 1.399, 19.804], [2.756, 5.238, 19.764], [1.494, 7.026, 21.598], [6.881, 7.116, 17.016], [10.518, 3.523, 22.992], [1.422, 7.264, 18.268], [7.859, 8.775, 21.893], [1.174, 8.773, 23.415], [0.061, 9.159, 19.758], [1.787, 1.839, 17.617], [0.213, 5.93, 16.075], [1.519, 0.465, 15.258], [8.513, 2.104, 13.738], [8.205, 1.015, 12.461], [0.537, 4.769, 17.283], [2.202, 4.357, 17.279], [4.172, 10.467, 13.146], [3.608, 9.14, 12.178], [5.267, 4.801, 16.184], [10.443, 1.305, 19.136], [4.206, 9.958, 14.837], [4.52, 6.458, 15.709], [7.267, 3.717, 17.831], [9.9, 3.355, 17.22], [9.261, 7.504, 17.989], [7.16, 7.808, 15.44], [3.021, 1.282, 13.03], [5.623, 8.008, 11.012], [3.334, 5.209, 13.235], [2.853, 9.89, 15.93], [5.68, 4.364, 17.921], [7.366, 2.261, 15.007], [5.121, 1.763, 15.96]]}, "run_times": ["melt and quench of 2 cells with the learned potential PET-MAD, 64 runs (168 atoms): 2,081 to 5,471 s each on 4 vCPUs (AMD EPYC, Intel Xeon).", "r²SCAN relaxation, 127 runs (168 atoms): 105 to 749 s each on 16 vCPUs (AMD EPYC, Intel Xeon).", "HSE06 single point, 4 runs (168 atoms): 431 to 1,491 s each on 16 vCPUs (AMD EPYC, Intel Xeon)."]}